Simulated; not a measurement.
{"formula": "Cs2Ag2GeS4", "space_group": "Fddd", "property": "relaxed structure and formation energy", "method": {"name": "r²SCAN+rVV10", "program": "dft"}, "notes": ["A learned potential took the relaxation's first steps, and DFT finished it. No distortion of lower symmetry was looked for, except any that an order of spins or orbitals brings, so the crystal may be unstable against one.", "The hull is built from a list of measured and predicted phases of these elements, in the same method. Most of those were relaxed by a learned potential and then loosely by DFT, which in a few left the potential's cell as it was.", "In our tests the cohesive energies of 22 transition metals missed by 0.4 eV per atom on average, and a compound carries its elements' errors in proportion.", "The formation energy is relative to bcc Cs, fcc Ag, diamond Ge and orthorhombic S₈.", "Our list of phases has no other structure of this formula, so none was compared.", "r²SCAN+rVV10 puts Cu's and Ag's filled d levels too high, so such a compound's gap is typically 0.6 to 1.1 eV too narrow, and can close."], "values": {"formation_energy_eV_per_atom": -0.825, "energy_above_hull_meV_per_atom": 0, "cohesive_energy_eV_per_atom": 3.52, "band_gap_eV": 2.35, "gap_is_direct": false, "least_direct_gap_eV": 2.37, "density_g_per_cm3": 4.42, "volume_Å3_per_atom": 28.47, "magnetic_order": "none", "dimensions_of_bonding": 3, "is_polar": false, "nearest_neighbours_Å": {"Ge–S": 2.24, "Ag–S": 2.37, "Cs–S": 3.49}, "neighbours": {"Cs": "8 S (2 at 3.49, 4 at 3.55 and 2 at 4.13 Å), 2 Ag at 3.83 Å and 2 Ge at 4.12 Å [2 more S at 4.85 Å]", "Ag": "2 S at 2.37 Å (171° apart) and 1 Ag at 2.97 Å", "Ge": "4 S at 2.24 Å [GeS₄ tetrahedron, angles 106 to 113°]", "S": "1 Ge at 2.24 Å, 1 Ag at 2.37 Å (Ge–S–Ag 99°) and 4 Cs (1 at 3.49, 2 at 3.55 and 1 at 4.13 Å)"}, "shortest_distances_of_other_pairs_Å": {"Ag–Ge": 3.5}, "lowest_mixture_of_other_formulas": [{"formula": "Cs2GeS3", "space_group": "C2/m", "share_of_atoms": 0.606, "formation_energy_eV_per_atom": -1.163, "structure_is_by_analogy": true}, {"formula": "CsAg7S4", "space_group": "P4/n", "share_of_atoms": 0.242, "formation_energy_eV_per_atom": -0.319, "structure_is_from": "the Materials Project"}, {"formula": "Ag8GeS6", "space_group": "Pna2_1", "share_of_atoms": 0.151, "formation_energy_eV_per_atom": -0.216, "structure_is_from": "the Materials Project"}], "energy_above_that_mixture_meV_per_atom": -10}, "structure": {"origin_choice": 2, "cell": {"a": 6.341, "b": 13.957, "c": 23.157}, "sites": [["Cs", "16g", 0.125, 0.125, 0.3098], ["Ag", "16g", 0.125, 0.125, 0.5609], ["Ge", "8a", 0.125, 0.125, 0.125], ["S", "32h", 0.0693, 0.2786, 0.4312]], "relaxed_in": "r²SCAN+rVV10", "before_relaxation": {"source": "a guess, made by putting other elements into another crystal's structure, and relaxing or resizing it with learned potentials", "space_group": "Fddd", "origin_choice": 2, "cell": {"a": 6.318, "b": 14.422, "c": 23.676}, "sites": [["Cs", "16g", 0.125, 0.125, 0.3086], ["Ag", "16g", 0.125, 0.125, 0.5629], ["Ge", "8a", 0.125, 0.125, 0.125], ["S", "32h", 0.0684, 0.2809, 0.4299]]}}, "notes_on_the_results": {"notes": ["The relaxed crystal is itself among the listed phases, one built by analogy with a form of K₂Ag₂GeS₄.", "No moments survive from a start with parallel spins.", "The band gap is indirect, from a point near k = (0.2, 0, 0) to Γ. At their nearest, the two edges' k-points lie 0.20 Å⁻¹ apart. The least direct gap lies at Γ. Here k is in the reciprocal axes of the conventional cell."], "on_the_method": {"known_error": "On compounds with a large volume per atom in our tests, it missed measured formation enthalpies by 0.06 eV per atom and volumes by 1.7% on average. Its competing phases and elements may have used any of our builds. Put on one zero, their energies agreed within 0.13 meV per atom in nine of ten, but about one magnetic run in fifty ended in another state."}}, "run_times": {"relaxation_and_ground_state": ["The learned potential PET-MAD, first guess at the structure, which DFT may not use (18 atoms): 13 s on 4 vCPUs (Intel Xeon).", "r²SCAN+rVV10 single point (18 atoms, 20 k-points, spin-polarised): 29 s on 4 vCPUs (Intel Xeon).", "r²SCAN+rVV10 single point (18 atoms, 80 k-points): 17 s on 16 vCPUs (Intel Xeon).", "r²SCAN+rVV10 relaxation (18 atoms, 20 k-points, 6 steps): 20 s on 16 vCPUs (Intel Xeon).", "r²SCAN+rVV10 single point with band energies, 2 runs (18 atoms, 20 k-points): 11 s (bands at 16 k-points) and 14 s (bands at 45 k-points) on 16 vCPUs (Intel Xeon).", "Together these used 19 vCPU-minutes."]}}